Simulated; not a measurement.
{"formula": "Gd4PtCd", "space_group": "F-43m", "property": "relaxed structure and formation energy", "method": {"name": "r²SCAN", "program": "dft", "known_error": "On alloys and other crystals with few anions or none in our tests, it missed measured formation enthalpies by 0.05 eV per atom and volumes by 1.5% on average. Its competing phases and elements may have used any of our builds. Put on one zero, their energies agreed within 0.13 meV per atom in nine of ten, but about one magnetic run in fifty ended in another state."}, "notes": ["A learned potential took the relaxation's first steps, and DFT finished it. No distortion of lower symmetry was looked for, except any that an order of spins or orbitals brings, so the crystal may be unstable against one.", "The values with spin–orbit coupling rest on a further run, with no atom moved and the spins started along c. All the others leave it out.", "The hull is built from a list of measured and predicted phases of these elements, in the same method. Most of those were relaxed by a learned potential and then loosely by DFT, which in a few left the potential's cell as it was.", "In our tests the cohesive energies of 22 transition metals missed by 0.4 eV per atom on average, and a compound carries its elements' errors in proportion.", "The states at the Fermi level are averaged over about 0.1 eV.", "A label such as Gd1 counts that element's sites, in the structure's order.", "The formation energy is relative to ferromagnetic hcp Gd, fcc Pt and hcp Cd.", "Our list of phases has no other structure of this formula, so none was compared.", "r²SCAN can choose the wrong magnetic order in a metal."], "caution": "Some of these results are doubtful; see the notes after them.", "values": {"formation_energy_eV_per_atom": -0.602, "energy_above_hull_meV_per_atom": 3, "cohesive_energy_eV_per_atom": 4.41, "band_gap_eV": 0.0, "states_at_fermi_level_per_eV_per_atom": 0.79, "unenhanced_sommerfeld_coefficient_mJ_per_K2_per_mol_of_atoms": 1.86, "density_g_per_cm3": 9.42, "volume_Å3_per_atom": 27.51, "magnetic_order": "ferrimagnetic", "kind_of_order_is_decided_in_this_method": true, "net_moment_μB_per_formula_unit": 3.83, "formation_energy_with_spin_orbit_eV_per_atom": -0.598, "band_gap_with_spin_orbit_eV": 0.0, "states_at_fermi_level_with_spin_orbit_per_eV_per_atom": 0.76, "dimensions_of_bonding": 3, "is_polar": false, "nearest_neighbours_Å": {"Gd–Pt": 2.87, "Cd–Cd": 3.13, "Gd–Cd": 3.33}, "neighbours": {"Gd1": "3 Pt at 2.88 Å, 3 Cd at 3.43 Å and 6 Gd (3 at 3.54 and 3 at 3.65 Å)", "Gd2": "2 Cd at 3.33 Å, 2 Pt at 3.54 Å and 10 Gd (2 at 3.54, 4 at 3.64 and 4 at 3.66 Å)", "Gd3": "2 Pt at 2.87 Å (153° apart), 2 Cd at 3.53 Å and 10 Gd (2 at 3.65, 4 at 3.66 and 4 at 3.74 Å)", "Pt": "9 Gd (3 at 2.87, 3 at 2.88 and 3 at 3.54 Å)", "Cd": "3 Cd at 3.13 Å and 9 Gd (3 at 3.33, 3 at 3.43 and 3 at 3.53 Å) [icosahedron]"}, "lowest_mixture_of_other_formulas": [{"formula": "Gd7Pt3", "space_group": "P6_3mc", "share_of_atoms": 0.556, "formation_energy_eV_per_atom": -0.853, "structure_is_by_analogy": true}, {"formula": "Gd2Cd", "space_group": "I4/mmm", "share_of_atoms": 0.25, "formation_energy_eV_per_atom": -0.269, "structure_is_from": "Alexandria"}, {"formula": "Gd4Cd3", "space_group": "I4/mmm", "share_of_atoms": 0.194, "formation_energy_eV_per_atom": -0.324, "structure_is_by_analogy": true}], "energy_above_that_mixture_meV_per_atom": 3}, "structure": {"cell": {"a": 13.822}, "sites": [["Gd", "16e", 0.1015, 0.1015, 0.1015], ["Gd", "24f", 0.3139, 0, 0], ["Gd", "24g", 0.5589, 0.25, 0.25], ["Pt", "16e", 0.893, 0.893, 0.893], ["Cd", "16e", 0.33, 0.33, 0.33]], "relaxed_in": "r²SCAN", "before_relaxation": {"source": "a calculated one from the Open Quantum Materials Database", "space_group": "F-43m", "cell": {"a": 13.808}, "sites": [["Gd", "16e", 0.1015, 0.1015, 0.1015], ["Gd", "24f", 0.3148, 0, 0], ["Gd", "24g", 0.5589, 0.25, 0.25], ["Pt", "16e", 0.8931, 0.8931, 0.8931], ["Cd", "16e", 0.3314, 0.3314, 0.3314]]}}, "notes_on_the_results": {"notes": ["The relaxed crystal is itself among the listed phases, one built by analogy with a form of Tb₄PtCd.", "In its magnetic order, a distortion strains the crystal by up to 0.7% and shifts atoms by up to 0.04 Å, which is averaged out in the structure that is given."]}, "run_times": {"relaxation_and_ground_state": ["The learned potential PET-OMat, first guess at the structure, which DFT may not use (24 atoms): 9 s on 4 vCPUs (AMD EPYC).", "r²SCAN single point (24 atoms, 16 k-points, spin-polarised): 51 s on 4 vCPUs (Intel Xeon).", "r²SCAN single point, 78 runs (spin-polarised): from 17 s to 2.9 min (both of those: 24 atoms, 4×4×4 k-mesh, light settings) on 16 vCPUs, summing to 83 min.", "r²SCAN relaxation, 3 runs (24 atoms, 4×4×4 k-mesh, spin-polarised, 5 steps): 50 s to 1.7 min each on 16 vCPUs (AMD EPYC), summing to 3.7 min.", "r²SCAN single point with band energies (24 atoms, 5×5×5 k-mesh, bands at 60 k-points, spin-polarised): 2.3 min on 16 vCPUs (AMD EPYC).", "r²SCAN single point with density of states (24 atoms, 3×3×3 k-mesh, 6×6×6 k-mesh for the density of states, spin-polarised): 36 s on 16 vCPUs (AMD EPYC).", "r²SCAN+SOC single point with density of states (24 atoms, 3×3×3 k-mesh, 6×6×6 k-mesh for the density of states): 5.7 min on 16 vCPUs (AMD EPYC).", "Together these used 26 vCPU-hours."]}}